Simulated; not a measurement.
{"formula": "Sr4Ca3Au2", "space_group": "C2/m", "property": "electric field gradients and quadrupole couplings", "method": {"name": "r²SCAN", "program": "dft", "known_error": "In our tests on 74 crystals, 83 quadrupole couplings of various elements lay typically 10% from the measured ones, and within 25% four times in five, though small ones can be far off."}, "notes": ["The gradients are for atoms at rest. Vzz is the tensor's principal value of largest size. A coupling is the size of eQVzz/h, for the isotope's tabulated quadrupole moment Q (Stone, IAEA, INDC(NDS)-0833, 2021). A site's number counts its element's sites in the structure's order. The gradients are calculated with harder PAW data than usual, which can change the gradients at elements other than Au by about a tenth.", "Spin–orbit coupling is left out, which can move the gradients at and beside Au. In our tests it moved some heavy elements' by next to nothing, and Bi's in Bi₂Se₃ by over half."], "caution": "Some of these results are doubtful; see the notes after them.", "values": {"sites": {"Sr1": {"Vzz_1e21_V_per_m2": 2.06, "asymmetry": 0.74, "isotope": "87Sr", "quadrupole_coupling_size_MHz": 15.2, "highest_NQR_line_MHz": 2.42}, "Sr2": {"Vzz_1e21_V_per_m2": -0.71, "asymmetry": 0.82, "isotope": "87Sr", "quadrupole_coupling_size_MHz": 5.23, "highest_NQR_line_MHz": 0.822}, "Ca1": {"Vzz_1e21_V_per_m2": 1.94, "asymmetry": 0.06, "isotope": "43Ca", "quadrupole_coupling_size_MHz": 1.92, "highest_NQR_line_MHz": 0.411}, "Ca2": {"Vzz_1e21_V_per_m2": 1.91, "asymmetry": 0.09, "isotope": "43Ca", "quadrupole_coupling_size_MHz": 1.89, "highest_NQR_line_MHz": 0.404}}}, "structure": {"cell": {"a": 18.47, "b": 4.223, "c": 10.13, "beta": 114.69}, "sites": [["Sr", "4i", 0.2288, 0, 0.1442], ["Sr", "4i", 0.3722, 0, 0.6135], ["Ca", "2a", 0, 0, 0], ["Ca", "4i", 0.0725, 0, 0.6995], ["Au", "4i", 0.3942, 0, 0.0711]], "relaxed_in": "r²SCAN", "starting_structure": "a calculated one from the Alexandria database"}, "ground_state": {"method": "r²SCAN", "program": "dft", "energy_above_hull_meV_per_atom": 27, "magnetic_order": "none"}, "notes_on_the_results": {"notes": ["By Löwdin's projections, Au's d orbitals hold 9.69 electrons, and dxy + dx²−y² − (dxz + dyz)/2 − dz² is +0.01, with z along the axis of Vzz. These counts move charge from anions to cations, so they compare only between sites with like neighbours, and to about 0.03 electron. A positive imbalance makes Vzz more positive, but uneven p orbitals, which aren't counted, often outweigh it.", "At Sr1, Sr2, Ca1 and Ca2, a coarser mesh of k-points may change the gradient by up to a quarter, or by 0.04 × 10²¹ V/m² where it is small.", "Where the asymmetry is near 1, Vzz's sign and axis say little.", "The remaining notes are on the crystal's structure and ground state.", "No moments are counted, by the atomic spheres and the net moment, but the run that gives the ground state's energy is spin-polarised, which the real crystal may not be. Its spin density's absolute value adds up to 0.24 μB per atom. Other results here may be for a state without spin."]}, "run_times": {"this_property": ["r²SCAN single point with electric field gradients, 2 runs (9 atoms, 800 eV cutoff): 74 s (540 k-points) and 2.0 min (1,120 k-points) on 16 vCPUs (AMD EPYC).", "r²SCAN single point, 2 runs (9 atoms, 240 k-points, spin-polarised): 1.8 to 4.3 min each on 16 vCPUs (AMD EPYC).", "Together these used 2.5 vCPU-hours."]}}